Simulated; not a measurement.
{"formula": "Ba3Mn2V4O14F2", "space_group": "C2/m", "property": "lattice thermal conductivity", "of": {"temperature_K": 300}, "method": {"name": "the phonons' Boltzmann equation with three-phonon, four-phonon and isotope scattering but none by spins, and wave-like tunnelling between branches, on forces from r²SCAN+U", "program": "The DFT code, phono3py 4.13 and FourPhonon 1.3, with our own scripts for the force constants", "known_error": "In our test of r²SCAN near 300 K on 44 crystals that are bonded in three dimensions, it lay typically 13% above single crystals' measured values and 50% above polycrystals', and one in ten was off by a factor of 2. None of those was a metal or a magnet, or held hydrogen."}, "notes": ["The crystal is taken as perfectly ordered, and any mixing of its elements on one kind of site, as in a solid solution, would usually lower the conductivity, and greatly if their masses differ widely.", "The conductivity is a mean over directions, for the perfect lattice as it is at 0 K, whether or not that survives to this temperature.", "The force constants were fitted to the forces in 36 randomly displaced supercells, with Born charges found by perturbation theory with PBEsol+U, on the crystal as relaxed in that, with a U of 3.9 eV on Mn and 2.4 eV on V.", "The strongest bonds set the cubic forces' share, which says little of a loosely held atom.", "The carriers' medians are weighted by the heat that each mode carries, and that of the free path needn't be the product of the other two. These medians follow whichever modes still carry the heat, so more scattering can raise them.", "Branches are counted from the lowest at each wavevector.", "The phonons' mesh has 270 wavevectors, and a listed mode's share of the heat is that of all its equivalent wavevectors together. The modes nearest Γ also stand for the longer waves that the mesh misses, so their shares, and those of the lowest frequencies, depend on the mesh.", "Tunnelling between branches is in the conductivity, and is left out of the shares of the heat and of the medians.", "An element's sites are numbered in the order in which the structure lists them.", "The heat capacity and the diffusivity too are the vibrations' alone.", "Wavevectors q are in the reciprocal axes of the conventional cell.", "The remaining notes are on the crystal's structure and ground state.", "In our tests on oxides of divalent Mn or Ni, the gap in r²SCAN with a U was mostly too narrow, by up to 1.8 eV.", "r²SCAN+U can choose the wrong magnetic order, or give one to a crystal that really has none."], "structure": {"cell": {"a": 14.394, "b": 5.51, "c": 9.628, "beta": 107.06}, "sites": [["Ba", "2a", 0, 0, 0], ["Ba", "4i", 0.3941, 0, 0.6359], ["Mn", "4i", 0.1003, 0, 0.6603], ["V", "4i", 0.2376, 0, 0.2795], ["V", "4i", 0.3699, 0, 0.0892], ["O", "4i", 0.1208, 0, 0.2778], ["O", "4i", 0.2457, 0, 0.0964], ["O", "4i", 0.3869, 0, 0.925], ["O", "8j", 0.0729, 0.256, 0.8151], ["O", "8j", 0.2074, 0.2516, 0.6293], ["F", "4h", 0, 0.231, 0.5]], "relaxed_in": "r²SCAN+U (U = 1.7 eV on Mn and 1 eV on V)", "starting_structure": "a calculated one from the Open Quantum Materials Database"}, "values": {"conductivity_W_per_m_K": 1.8, "conductivity_by_axis_W_per_m_K": {"a": 1.4, "b": 2.3, "c": 1.6}, "principal_conductivities_W_per_m_K": [1.4, 1.6, 2.3], "isotopically_pure_conductivity_W_per_m_K": 1.8, "conductivity_in_100_nm_grains_W_per_m_K": 1.5, "conductivity_by_axis_within_one_100_nm_grain_W_per_m_K": {"a": 1.1, "b": 2.1, "c": 1.2}, "frequency_below_which_heat_is_carried_in_100_nm_grains_cm-1": {"50%": 55, "90%": 327}, "percent_of_heat_by_the_lowest_three_branches_in_100_nm_grains": 52, "lattice_thermal_diffusivity_mm2_per_s": 0.8, "isochoric_heat_capacity_MJ_per_m3_K": 2.19, "heat_carriers": {"median_free_path_nm": 15, "median_speed_km_per_s": 2.3, "median_lifetime_ps": 6.1, "percent_of_heat_capacity_that_carries_half_the_heat": 0.68}, "frequency_below_which_heat_is_carried_cm-1": {"50%": 45, "90%": 227}, "percent_of_heat_by_frequency_cm-1": {"0 to 100": 75, "100 to 200": 14, "200 to 300": 3, "300 to 400": 3, "400 to 500": 0, "500 to 600": 0, "600 to 700": 1, "over 700": 4}, "percent_of_heat_by_branch": {"1": 19, "2": 23, "3": 20, "4": 4, "5": 3, "6": 2, "7 to 75": 30}, "modes_that_carry_the_most_heat": [{"branch": 3, "at": "q = (1/3, 0, 0)", "equivalent_wavevectors": 2, "frequency_cm-1": 32, "speed_km_per_s": 3.9, "lifetime_ps": 22, "percent_of_heat": 3.9}, {"branch": 3, "at": "q = (0, 0, 1/5)", "equivalent_wavevectors": 2, "frequency_cm-1": 35, "speed_km_per_s": 4.6, "lifetime_ps": 17, "percent_of_heat": 3.8}, {"branch": 2, "at": "q = (0, 0, 1/5)", "equivalent_wavevectors": 2, "frequency_cm-1": 21, "speed_km_per_s": 2.9, "lifetime_ps": 32, "percent_of_heat": 2.7}, {"branch": 3, "at": "q = (0, 1/9, 0)", "equivalent_wavevectors": 2, "frequency_cm-1": 36, "speed_km_per_s": 4.9, "lifetime_ps": 11, "percent_of_heat": 2.7}, {"branch": 3, "at": "q = (0, 1/9, 1/5)", "equivalent_wavevectors": 4, "frequency_cm-1": 45, "speed_km_per_s": 4.2, "lifetime_ps": 8.0, "percent_of_heat": 2.6}, {"branch": 2, "at": "q = (1/3, 1/9, 0)", "equivalent_wavevectors": 4, "frequency_cm-1": 30, "speed_km_per_s": 3.0, "lifetime_ps": 14, "percent_of_heat": 2.5}, {"branch": 3, "at": "q = (1/3, 0, −1/5)", "equivalent_wavevectors": 2, "frequency_cm-1": 44, "speed_km_per_s": 4.6, "lifetime_ps": 9.9, "percent_of_heat": 2.4}, {"branch": 2, "at": "q = (1/3, 0, 0)", "equivalent_wavevectors": 2, "frequency_cm-1": 21, "speed_km_per_s": 3.0, "lifetime_ps": 20, "percent_of_heat": 2.2}], "heat_capacity_weighted_anharmonic_linewidth_percent_of_frequency": 3.3, "cubic_forces_at_classical_thermal_displacements_percent_of_harmonic": 15, "four_phonon_percent_of_heat_carrying_phonons_scattering": 13, "tunnelling_percent_of_conductivity": 20}, "ground_state": {"method": "r²SCAN+U", "program": "dft", "energy_above_hull_meV_per_atom": 0, "magnetic_order": "antiferromagnetic"}, "notes_on_the_results": {"notes": ["The direction of the lowest principal value lies 11° from the normal to b and c.", "The forces are those of the antiferromagnetic state that was calculated, at 0 K. Its spins then have less symmetry than the crystal, so the fit averages the force constants over their domains, and misses the harmonic forces by 0.3%. Heat that the spins carry is left out, and so is their scattering of phonons. That scattering would lower the lattice's part, above all where the spins are disordered. In our test at 300 K, MnF₂, MnO and MnTe, and NiO and Fe₂O₃ with a U, came out at 0.7 to 1.4 times their measured conductivities, but Cr₂O₃ at 3.4 times.", "The conductivity would be 14% higher without four-phonon scattering, and unchanged in the relaxation-time approximation.", "Our own correction for the longest sound waves, which phono3py's mesh samples poorly, gives 13% of the conductivity.", "The grains' walls are taken to scatter every phonon. The conductivity in grains includes 0.35 W/(m K) of tunnelling, which was calculated again with the walls' scattering added to the modes' widths. The values by axis within one grain include tunnelling.", "Tunnelling isn't calculated again for the mean values without four-phonon scattering and with one isotope of each element, but is held at 0.35 W/(m K).", "By the fitted force constants, the lowest optical mode at Γ is 55 cm⁻¹, moving the atoms mostly along b, with 71% of its kinetic energy on Ba (63% on Ba1) and 19% on O; and the lowest mode of the waves that double the cell, at q = (0, 0, 1/2), is 36 cm⁻¹, moving the atoms mostly along b, with 61% of its kinetic energy on Ba (54% on Ba1), 19% on O (14% on O4) and 15% on V (12% on V2). Under 40 cm⁻¹ the fit can be off by tens of cm⁻¹, and can hide a weak instability. A mode can be low because its atoms are heavy, so these shares needn't show which atom is held most loosely.", "A separate calculation of its harmonic spectrum, by frozen waves, found no imaginary mode at its own wavevectors."]}, "run_times": {"this_property": ["Drawing of randomly displaced supercells: 3 s on 4 vCPUs (AMD EPYC).", "r²SCAN+U single point, 40 runs (spin-polarised): from 16 s (150 atoms, 1 k-point) to 3.7 min (200 atoms, 4 k-points) on 16 vCPUs, summing to 53 min.", "PBEsol+U single point, 2 runs (50 atoms, spin-polarised): 16 s (12 k-points) and 55 s (60 k-points) on 16 vCPUs.", "PBEsol+U relaxation (50 atoms, 12 k-points, spin-polarised, 6 steps): 36 s on 16 vCPUs (Intel Xeon).", "PBEsol+U single point with band energies, 3 runs (50 atoms, 60 k-points, spin-polarised): from 65 s (bands at 47 k-points) to 2.2 min (bands at 95 k-points) on 16 vCPUs, summing to 4.5 min.", "PBEsol+U DFPT permittivity and Born charges with their ground state (50 atoms, 24 k-points, further k-points of its own for the field's response, spin-polarised): 3.4 min on 16 vCPUs (AMD EPYC).", "phono3py and FourPhonon, phonon Boltzmann transport with three-phonon scattering and randomly sampled four-phonon processes, after a fit of force constants to given forces (25 atoms, 270 three-phonon q-points): 9.6 min on 16 vCPUs (Intel Xeon).", "Together these used 19 vCPU-hours."]}}